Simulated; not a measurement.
{"formula": "YNi9Zn2", "space_group": "R-3m", "property": "relaxed structure and formation energy", "method": {"name": "r²SCAN", "program": "dft", "known_error": "On magnetic metals in our tests, it missed measured formation enthalpies by 0.08 eV per atom and volumes by 2% on average. Its competing phases and elements may have used any of our builds. Put on one zero, their energies agreed within 0.13 meV per atom in nine of ten, but about one magnetic run in fifty ended in another state."}, "notes": ["A learned potential took the relaxation's first steps, and DFT finished it. No distortion of lower symmetry was looked for, except any that an order of spins or orbitals brings, so the crystal may be unstable against one.", "The hull is built from a list of measured and predicted phases of these elements, in the same method. Most of those were relaxed by a learned potential and then loosely by DFT, which in a few left the potential's cell as it was.", "In our tests the cohesive energies of 22 transition metals missed by 0.4 eV per atom on average, and a compound carries its elements' errors in proportion.", "The states at the Fermi level are averaged over about 0.1 eV.", "A label such as Ni1 counts that element's sites, in the structure's order.", "The formation energy is relative to hcp Y (ferromagnetic in r²SCAN, unlike the real metal; the moments lower that metal by about 40 meV per Y atom), ferromagnetic fcc Ni and hcp Zn."], "caution": "Some of these results are doubtful; see the notes after them.", "structure": {"cell": {"a": 4.763, "c": 22.949}, "sites": [["Y", "3a", 0, 0, 0], ["Ni", "3b", 0, 0, 0.5], ["Ni", "6c", 0, 0, 0.3343], ["Ni", "18h", 0.1641, 0.8359, 0.2472], ["Zn", "6c", 0, 0, 0.1451]], "relaxed_in": "r²SCAN", "before_relaxation": {"source": "a calculated one from the Alexandria database", "space_group": "R-3m", "cell": {"a": 4.818, "c": 23.228}, "sites": [["Y", "3a", 0, 0, 0], ["Ni", "3b", 0, 0, 0.5], ["Ni", "6c", 0, 0, 0.3342], ["Ni", "18h", 0.1642, 0.8358, 0.2473], ["Zn", "6c", 0, 0, 0.1446]]}}, "values": {"formation_energy_eV_per_atom": -0.146, "energy_above_hull_meV_per_atom": 85, "cohesive_energy_eV_per_atom": 4.22, "band_gap_eV": 0.0, "states_at_fermi_level_per_eV_per_atom": 0.72, "unenhanced_sommerfeld_coefficient_mJ_per_K2_per_mol_of_atoms": 1.69, "density_g_per_cm3": 8.26, "volume_Å3_per_atom": 12.53, "magnetic_order": "ferromagnetic", "kind_of_order_is_decided_in_this_method": true, "net_moment_μB_per_formula_unit": 3.61, "dimensions_of_bonding": 3, "is_polar": false, "nearest_neighbours_Å": {"Ni–Ni": 2.32, "Ni–Zn": 2.71, "Y–Ni": 2.75}, "neighbours": {"Y": "18 Ni (6 at 2.75 and 12 at 3.09 Å) and 2 Zn at 3.33 Å", "Ni1": "6 Ni at 2.32 Å and 6 Zn at 2.79 Å [icosahedron]", "Ni2": "9 Ni (3 at 2.40, 3 at 2.41 and 3 at 2.75 Å) and 3 Y at 2.75 Å", "Ni3": "7 Ni at 2.32 to 2.42 Å, 3 Zn (1 at 2.71 and 2 at 2.74 Å) and 2 Y at 3.09 Å [icosahedron]", "Zn": "12 Ni (3 at 2.71, 6 at 2.74 and 3 at 2.79 Å), 3 Zn at 2.92 Å and 1 Y at 3.33 Å"}, "lowest_mixture_of_other_formulas": [{"formula": "YNi5", "space_group": "P6/mmm", "share_of_atoms": 0.5, "formation_energy_eV_per_atom": -0.292, "structure_is_from": "the Materials Project"}, {"formula": "NiZn", "space_group": "P4/mmm", "share_of_atoms": 0.333, "formation_energy_eV_per_atom": -0.254, "structure_is_from": "the Materials Project"}, {"formula": "Ni", "share_of_atoms": 0.167}], "energy_above_that_mixture_meV_per_atom": 85}, "notes_on_the_results": {"notes": ["Another structure of this formula, one from Alexandria in space group P4/mbm, lies 66 meV per atom below the crystal. That structure has a formation energy of −0.212 eV per atom and 12.4 Å³ per atom, and is listed with 24 atoms in its primitive cell. On its own mesh of k-points, that structure's gap is zero in r²SCAN.", "DFT often gives a metal weak moments that the real one lacks, so this one's may not be real."]}, "run_times": {"relaxation_and_ground_state": ["The learned potential PET-OMat, first guess at the structure, which DFT may not use (12 atoms): 11 s on 4 vCPUs (AMD EPYC).", "r²SCAN single point, 8 runs (12 atoms): from 18 s (64 k-points, spin-polarised) to 94 s (256 k-points, spin-polarised, light settings) on 4 vCPUs (Intel Xeon), summing to 6.2 min.", "r²SCAN single point, 8 runs (spin-polarised): from 15 s (12 atoms, 256 k-points, light settings) to 89 s (24 atoms, 128 k-points, light settings) on 16 vCPUs (Intel Xeon), summing to 5.2 min.", "r²SCAN relaxation, 4 runs (spin-polarised): from 13 s (12 atoms, 256 k-points, 5 steps) to 2.2 min (24 atoms, 392 k-points, 4 steps) on 16 vCPUs (Intel Xeon), summing to 4.0 min.", "r²SCAN single point (24 atoms, 128 k-points, spin-polarised, light settings): 6.6 min on 16 vCPUs (Intel Xeon).", "r²SCAN single point with band energies (12 atoms, 784 k-points, bands at 154 k-points, spin-polarised): 41 s on 16 vCPUs (Intel Xeon).", "Together these used 4.8 vCPU-hours."]}}